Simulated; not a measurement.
{"series": "Core levels after adsorption of the compounds MCl4 on bare monoclinic ZrO₂(-111)", "what_changes": "the central atom M", "about": "These values are gathered from the members' own records, and the series may have further members that aren't given here. A pair of members is compared in the methods that have both. The methods disagree on it if two put it in opposite orders, each by more than any stated margin, and it's otherwise too close to tell if one is within that margin. Signs are counted likewise. A percentage is null where the mean size is within the margin. Agreement between methods doesn't show that they're right.", "quantities": [{"quantity": "shift of the named atom's line from the free molecule's, in eV", "methods_and_checks": ["Plane-wave PAW DFT in VASP 6.6.1, as the difference of total energies with and without a core hole, corrected on a surface for the hole's periodic images. Each functional takes the same structure, which r²SCAN+rVV10 in our DFT code relaxed, mostly from a learned potential's proposal. Each element's binding energies are tied to one measured line, so the functionals' agreement on their size shows little, and it's their changes between members that test them. The runs have a frozen core, and on our test molecules r²SCAN's 2p shifts of Al, Si, P and S were on average 6 to 7% larger than all-electron PySCF's, by up to 0.6 eV, and some metals' were off by as large a share or more. A small shift whose initial- and final-state parts nearly cancel can be off by a larger one. A member with unlike atoms of an element gives the sort that its note names. Unless the quantity names an element, that atom can be of another element from one member to the next, as the one that binds comes first. Outside metals each face has its own zero, its vacuum level, so a change of binding energy between faces includes that of their potentials, and spectra wouldn't show it as it stands. Members can differ in their site and coverage, and their own records have the known errors."], "members": [{"member": "SiCl4", "note": "2p3/2 of Si in SiCl4, bonded to 4 Cl, and to O of the surface; counted from free SiCl4's Si bonded to 4 Cl; its sort is unchecked against measurements", "r²SCAN": -2.05, "HSE06": -2.0, "PBEsol": -2.07}, {"member": "TiCl4", "note": "2p3/2 of Ti in TiCl4, bonded to 4 Cl, and to O of the surface; counted from free TiCl4's Ti bonded to 4 Cl; its own record has a doubt; its sort is unchecked against measurements. Its energy was slow to settle, probably as electrons drifted into a level that the hole pulls down, so every functional's value may include some or all of that transfer.", "r²SCAN": -1.76, "HSE06": -1.56, "PBEsol": -1.75}, {"member": "HfCl4", "note": "4f7/2 of Hf in HfCl4, bonded to 4 Cl, and to 2 O of the surface; counted from free HfCl4's Hf bonded to 4 Cl; its own record has a doubt; its sort is unchecked against measurements", "r²SCAN": -2.17, "HSE06": -2.13, "PBEsol": -2.18}], "agreement": {"margin": 0.1, "all methods": {"on_each_member's_sign": {"agree": 3, "disagree": 0}, "on_each_pair's_order": {"agree": 3, "disagree": 0}}, "HSE06 against r²SCAN": {"on_each_member's_sign": {"agree": 3, "disagree": 0}, "on_each_pair's_order": {"agree": 3, "disagree": 0}, "mean_difference": 0.0967, "mean_absolute_difference_as_percent_of_the_mean_size": 4.8, "mean_absolute_difference_in_changes_between_members_as_percent_of_their_mean_size": 39.0}, "PBEsol against r²SCAN": {"on_each_member's_sign": {"agree": 3, "disagree": 0}, "on_each_pair's_order": {"agree": 3, "disagree": 0}, "mean_difference": -0.00667, "mean_absolute_difference_as_percent_of_the_mean_size": 0.7, "mean_absolute_difference_in_changes_between_members_as_percent_of_their_mean_size": 7.3}}}, {"quantity": "Cl 2p3/2 binding energy from the clean face's vacuum level, in eV", "methods_and_checks": ["Plane-wave PAW DFT in VASP 6.6.1, as the difference of total energies with and without a core hole, corrected on a surface for the hole's periodic images. Each functional takes the same structure, which r²SCAN+rVV10 in our DFT code relaxed, mostly from a learned potential's proposal. Each element's binding energies are tied to one measured line, so the functionals' agreement on their size shows little, and it's their changes between members that test them. The runs have a frozen core, and on our test molecules r²SCAN's 2p shifts of Al, Si, P and S were on average 6 to 7% larger than all-electron PySCF's, by up to 0.6 eV, and some metals' were off by as large a share or more. A small shift whose initial- and final-state parts nearly cancel can be off by a larger one. A member with unlike atoms of an element gives the sort that its note names. Unless the quantity names an element, that atom can be of another element from one member to the next, as the one that binds comes first. Outside metals each face has its own zero, its vacuum level, so a change of binding energy between faces includes that of their potentials, and spectra wouldn't show it as it stands. Members can differ in their site and coverage, and their own records have the known errors."], "members": [{"member": "SiCl4", "note": "2p3/2 of Cl in SiCl4, bonded to Si, and to Zr of the surface; its sort is unchecked against measurements", "r²SCAN": 204.28, "HSE06": 204.28, "PBEsol": 204.27}, {"member": "TiCl4", "note": "2p3/2 of Cl in TiCl4, bonded to Ti, and to Zr of the surface; its sort is unchecked against measurements", "r²SCAN": 204.03, "HSE06": 204.11, "PBEsol": 204.05}, {"member": "HfCl4", "note": "2p3/2 of Cl in HfCl4, bonded to Hf, and to 2 Zr of the surface; its own record has a doubt; its sort is unchecked against measurements", "r²SCAN": 203.63, "HSE06": 203.66, "PBEsol": 203.66}], "agreement": {"margin": 0.1, "all methods": {"on_each_member's_sign": {"agree": 3, "disagree": 0}, "on_each_pair's_order": {"agree": 3, "disagree": 0}}, "HSE06 against r²SCAN": {"on_each_member's_sign": {"agree": 3, "disagree": 0}, "on_each_pair's_order": {"agree": 3, "disagree": 0}, "mean_difference": 0.0367, "mean_absolute_difference_as_percent_of_the_mean_size": 0.0, "mean_absolute_difference_in_changes_between_members_as_percent_of_their_mean_size": 12.3}, "PBEsol against r²SCAN": {"on_each_member's_sign": {"agree": 3, "disagree": 0}, "on_each_pair's_order": {"agree": 3, "disagree": 0}, "mean_difference": 0.0133, "mean_absolute_difference_as_percent_of_the_mean_size": 0.0, "mean_absolute_difference_in_changes_between_members_as_percent_of_their_mean_size": 6.2}}}, {"quantity": "shift from the substrate's own line, of a surface atom that the species has changed, in eV", "methods_and_checks": ["Plane-wave PAW DFT in VASP 6.6.1, as the difference of total energies with and without a core hole, corrected on a surface for the hole's periodic images. Each functional takes the same structure, which r²SCAN+rVV10 in our DFT code relaxed, mostly from a learned potential's proposal. Each element's binding energies are tied to one measured line, so the functionals' agreement on their size shows little, and it's their changes between members that test them. The runs have a frozen core, and on our test molecules r²SCAN's 2p shifts of Al, Si, P and S were on average 6 to 7% larger than all-electron PySCF's, by up to 0.6 eV, and some metals' were off by as large a share or more. A small shift whose initial- and final-state parts nearly cancel can be off by a larger one. A member with unlike atoms of an element gives the sort that its note names. Unless the quantity names an element, that atom can be of another element from one member to the next, as the one that binds comes first. Outside metals each face has its own zero, its vacuum level, so a change of binding energy between faces includes that of their potentials, and spectra wouldn't show it as it stands. Members can differ in their site and coverage, and their own records have the known errors."], "members": [{"member": "SiCl4", "note": "3d5/2 of surface Zr bonded to 6 O, and to Cl of the species; its sort is unchecked against measurements", "r²SCAN": 0.11, "HSE06": 0.13, "PBEsol": 0.07}, {"member": "TiCl4", "note": "3d5/2 of surface Zr bonded to 6 O, and to Cl of the species; its sort is unchecked against measurements", "r²SCAN": 0.08, "HSE06": 0.09, "PBEsol": 0.06}, {"member": "HfCl4", "note": "3d5/2 of surface Zr bonded to 6 O, and to Cl of the species; its own record has a doubt; its sort is unchecked against measurements", "r²SCAN": 0.0, "HSE06": 0.01, "PBEsol": -0.02}], "agreement": {"margin": 0.1, "all methods": {"on_each_member's_sign": {"agree": 0, "disagree": 0, "too_close_to_tell": 3}, "on_each_pair's_order": {"agree": 0, "disagree": 0, "too_close_to_tell": 3}}, "HSE06 against r²SCAN": {"on_each_member's_sign": {"agree": 1, "disagree": 0, "too_close_to_tell": 2}, "on_each_pair's_order": {"agree": 1, "disagree": 0, "too_close_to_tell": 2}, "mean_difference": 0.0133, "mean_absolute_difference_as_percent_of_the_mean_size": null, "mean_absolute_difference_in_changes_between_members_as_percent_of_their_mean_size": null}, "PBEsol against r²SCAN": {"on_each_member's_sign": {"agree": 0, "disagree": 0, "too_close_to_tell": 3}, "on_each_pair's_order": {"agree": 0, "disagree": 0, "too_close_to_tell": 3}, "mean_difference": -0.0267, "mean_absolute_difference_as_percent_of_the_mean_size": null, "mean_absolute_difference_in_changes_between_members_as_percent_of_their_mean_size": null}}}]}